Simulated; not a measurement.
{"formula": "LaNpN3", "space_group": "Imma", "property": "band gap", "method": {"name": "HSE06, without phonons or spin–orbit coupling", "program": "dft", "known_error": "We have no test on such magnets, and in our tests on four magnetic dioxides of actinides HSE06 missed the measured gap by 0.3 eV on average."}, "notes": ["Spin–orbit coupling, which is left out, splits a partly filled f shell, and may change this gap markedly.", "The remaining notes are on the crystal's structure and ground state.", "A partly filled 5f shell has several states in r²SCAN, and a calculation can end in one that is up to 0.1 eV per atom above the lowest, with another gap and another ranking of the magnetic orders.", "The ground state's moments on neptunium are the spins alone, without the orbital moments that spin–orbit coupling brings. The real moments on neptunium, and their order, may be quite different, or they may vanish.", "r²SCAN puts the filled 5f levels of neptunium too high and the empty ones too low, so the real gap may be much wider than r²SCAN's.", "r²SCAN can choose the wrong magnetic order, or give one to a crystal that really has none."], "caution": "The crystal's structure or ground state is in some doubt; see the notes after the results.", "values": {"band_gap_eV": 1.74, "gap_type": "direct", "valence_top_at": "Γ", "conduction_bottom_at": "Γ", "least_direct_gap_eV": 1.74, "band_gap_with_spin_orbit_eV": null}, "structure": {"cell": {"a": 5.905, "b": 8.388, "c": 5.991}, "sites": [["La", "4e", 0, 0.25, 0.4898], ["Np", "4a", 0, 0, 0], ["N", "4e", 0, 0.25, 0.9077], ["N", "8g", 0.25, 0.0516, 0.25]], "relaxed_in": "r²SCAN", "starting_structure": "a calculated one, made by putting other elements into a structure from the Materials Project or the Crystallography Open Database and relaxing it with the learned potential PET-OMat"}, "ground_state": {"method": "r²SCAN", "program": "dft", "energy_above_hull_meV_per_atom": 8, "band_gap_eV": 1.01, "band_gap_with_spin_orbit_eV": 0.39, "magnetic_order": "antiferromagnetic"}, "notes_on_the_results": {"notes": ["HSE06 with spin–orbit coupling isn't set up here for magnets. The change that the coupling makes in r²SCAN would leave a gap of 1.12 eV, but what it does to this partly filled shell there needn't hold in HSE06.", "The remaining notes are on the crystal's structure and ground state.", "The crystal lies 8 meV per atom above another structure of this formula, one built by analogy with a form of LaUN₃, in space group Pnma."]}, "run_times": {"this_property": ["HSE06 single point with band energies, 2 runs (10 atoms, 48 k-points, spin-polarised): 2.0 min (bands at 3 k-points) and 3.0 min (bands at 4 k-points) on 16 vCPUs (Intel Xeon).", "PBEsol+U single point, 2 runs (10 atoms, 16 k-points, spin-polarised): 25 to 30 s each on 4 vCPUs (Intel Xeon).", "PBEsol+U search for the lowest filling of the orbitals (10 atoms, 16 k-points, spin-polarised, light settings): 31 s on 4 vCPUs (Intel Xeon).", "Together these used 87 vCPU-minutes."]}}